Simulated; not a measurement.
{"formula": "MnCuSb2", "space_group": "P-3m1", "property": "orbital make-up of the electronic states", "method": {"name": "r²SCAN, with Löwdin's projections of the states", "program": "our DFT code", "known_error": "In our tests on 61 crystals, our DFT code and VASP agreed within 0.05 eV on a centre and 1 point on a share nine times in ten, but another choice of orbitals often changes a share by 10 to 60% of itself, and typically moves a centre by 0.1 eV, or by 0.3 for an early metal's d and 0.7 for a metal's p."}, "notes": ["Our DFT code projects the states on free atoms' orbitals, made orthogonal by Löwdin's method, and our own script averages over energy, so counts and shares are approximate.", "A shell's centre is the mean energy of the middle 80% of its filled states, over all its element's atoms, and its marks are the means around their 10% and 90% points. Its count includes its share of the bonds, so a formally empty shell has one too.", "Energies are from the Fermi level, and states are counted down to −12 eV, or −17 for Sb 5s and Sb 5p. A shell may have gaps between its marks, so its centre is a mean and needn't be a level. Weight in a distant band can pull a mark far out, and the centre too.", "Densities of states are of both spins, and are converged to about 5%, except beside narrow peaks and in dips. Those at the Fermi level are averaged over about 0.1 eV, so beside a steep edge they take in its tail.", "The rest of the states lies in shells that aren't named, such as most elements' outer s, or in no orbital, as between the atoms. Most metals' empty p shells aren't projected on, so their neighbours' counts and shares take in part of that weight.", "These states are calculated without spin–orbit coupling, which would split Sb 5p.", "The remaining notes are on the crystal's structure and ground state.", "r²SCAN can give a metal moments that are too large, or that the real one lacks, and can choose the wrong order."], "structure": {"cell": {"a": 4.136, "c": 5.46}, "sites": [["Mn", "1a", 0, 0, 0], ["Cu", "1b", 0, 0, 0.5], ["Sb", "2d", "1/3", "2/3", 0.248]], "relaxed_in": "r²SCAN", "starting_structure": "a calculated one, made by putting other elements into a structure from the Materials Project or the Crystallography Open Database and relaxing it with the learned potential PET-OMat"}, "values": {"filled_shells": {"Mn 3d": {"electrons_per_atom": 5.6, "centre_eV": -3.22, "lower_mark_eV": -4.7, "upper_mark_eV": -1.3}, "Cu 3d": {"electrons_per_atom": 9.7, "centre_eV": -3.35, "lower_mark_eV": -4.2, "upper_mark_eV": -2.3}, "Sb 5s": {"electrons_per_atom": 1.8, "centre_eV": -9.56, "lower_mark_eV": -11.2, "upper_mark_eV": -4.1}, "Sb 5p": {"electrons_per_atom": 3.7, "centre_eV": -3.32, "lower_mark_eV": -6.0, "upper_mark_eV": -0.7}}, "states_at_the_fermi_level_per_eV_per_atom": 0.4, "mean_states_per_eV_per_atom_in_ranges_from_the_fermi_level": {"−1.5 to 0 eV": 0.49, "−0.3 to 0 eV": 0.45, "0 to 0.3 eV": 0.35, "0 to 1.5 eV": 0.56}, "shares_at_the_fermi_level_percent": {"Sb 5p": 54, "Mn 3d": 21, "Cu 3d": 9, "Sb 5s": 6, "the rest": 10}, "states_at_the_fermi_level_per_eV_per_atom_of_its_element": {"Mn 3d": 0.34, "Cu 3d": 0.15, "Sb 5s": 0.045, "Sb 5p": 0.43}}, "ground_state": {"method": "r²SCAN", "program": "our DFT code", "energy_above_hull_meV_per_atom": 45, "magnetic_order": "antiferromagnetic"}, "notes_on_the_results": {"notes": ["Within 1.5 eV of the Fermi level the density of states, per eV and atom and averaged over about 0.1 eV, is highest (1.00) at +1.20 eV. Within 1.5 eV of the Fermi level it is lowest (0.22) at +0.45 eV."]}, "run_times": {"this_property": ["Our DFT code, r²SCAN single point with density of states (8 atoms, 400 k-points, 1,944-point k-mesh for the density of states, spin-polarised): 24 s on 16 vCPUs (AMD EPYC)."]}}